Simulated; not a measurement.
{"formula": "TaNi14Ga", "space_group": "P4/mmm", "property": "magnetic ground state among collinear orders", "method": {"name": "r²SCAN", "program": "dft", "known_error": "On metals of V to Ni other than oxides and halides in our tests, it told rightly whether a magnet has a net moment or is an antiferromagnet in 82 of 96, made strong magnets' net moments 14% too large on average, and gave moments to 13 of 22 that have no magnetic order. Its competing phases and elements may have used any of our builds. Put on one zero, their energies agreed within 0.13 meV per atom in nine of ten, but about one magnetic run in fifty ended in another state."}, "notes": ["The moments are spins alone, and a site's is that within a sphere whose radius is about 0.4 of its atom's shortest bond.", "A label such as Ni1 counts that element's sites, in the structure's order.", "The values with spin–orbit coupling rest on a further run, with no atom moved and the spins started along c. All the others leave it out.", "Moments that are too large can reverse the polarisation's sign, as they do in iron.", "In our tests r²SCAN made most magnetic metals' net moments too large, a few by over half. A weak moment can be several times too large, and even a large one may not be real."], "caution": "Some of these results are doubtful; see the notes after them.", "structure": {"cell": {"a": 5.011, "c": 7.046}, "sites": [["Ta", "1a", 0, 0, 0], ["Ni", "1b", 0, 0, 0.5], ["Ni", "1d", 0.5, 0.5, 0.5], ["Ni", "2e", 0, 0.5, 0.5], ["Ni", "2f", 0, 0.5, 0], ["Ni", "8r", 0.2517, 0.2517, 0.2576], ["Ga", "1c", 0.5, 0.5, 0]], "relaxed_in": "r²SCAN", "starting_structure": "a calculated one from the Alexandria database"}, "values": {"magnetic_order": "ferromagnetic", "kind_of_order_is_decided_in_this_method": true, "net_moment_μB_per_formula_unit": 6.53, "magnetisation_T": 0.43, "site_moments_μB": {"Ta": -0.11, "Ni1": 1.0, "Ni2": 0.8, "Ni3": 0.76, "Ni4": 0.14, "Ni5": 0.47}, "spin_polarisation_at_fermi_level_percent": -75, "with_spin_orbit": {"sizes_of_spin_moments_μB": {"Ni": {"from": 0.16, "to": 0.99}}, "net_spin_moment_μB_per_formula_unit": 6.48}, "without_it_on_the_same_k_points": {"sizes_of_spin_moments_μB": {"Ni": {"from": 0.16, "to": 1.0}}, "net_spin_moment_μB_per_formula_unit": 6.51}, "list_of_orders": [{"order": "parallel spins", "energy_meV_per_magnetic_atom": 0}, {"order": "spins opposed in none of the Ni2–Ni5 pairs at 2.45 Å, none of the Ni1–Ni3 pairs at 2.51 Å and all of the Ni5–Ni5 pairs at 3.63 Å", "energy_meV_per_magnetic_atom": 6.1}, {"order": "spins opposed in half of the Ni2–Ni5 pairs at 2.45 Å, half of the Ni1–Ni3 pairs at 2.51 Å and all of the Ni5–Ni5 pairs at 3.63 Å (0.2 to 0.9 μB on Ni)", "energy_meV_per_magnetic_atom": 126}]}, "ground_state": {"method": "r²SCAN", "program": "dft", "energy_above_hull_meV_per_atom": 57}, "notes_on_the_results": {"notes": ["By their coarse meshes of k-points, the list's energies can be several meV off.", "The polarisation is averaged over about 0.1 eV, and is negative since it favours the minority spin.", "This is the lowest state found from 63 collinear starts. The list's distances and energies, per magnetic atom, are from rougher runs with fewer k-points, on the structure relaxed from parallel spins. With the two compared states relaxed and with the full k-points, the best other state lies 5.1 meV per magnetic atom higher. The list leaves out further states, from +129 up. The atoms that count as magnetic here are 2/7 of the Ni."]}}